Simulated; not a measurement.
{"formula": "Sr6Zn2Bi", "space_group": "Immm", "property": "electric field gradients and quadrupole couplings", "method": {"name": "r²SCAN", "program": "dft", "known_error": "These runs use the DFT code's usual PAW data, as the ground state did."}, "notes": ["Spin–orbit coupling is left out, which can move the gradients at and beside Bi. In our tests it moved some heavy elements' by next to nothing, and Bi's in Bi₂Se₃ by over half.", "The gradients are those of the magnetic state, whose order, uneven filling of the orbitals or slight distortion can give a site a gradient or an asymmetry that the structure's symmetry forbids. Where it makes a site's atoms differ, the largest is given. An NQR line leaves out the hyperfine field of that order, which would split it."], "caution": "Some of these results are doubtful; see the notes after them.", "structure": {"cell": {"a": 10.713, "b": 11.37, "c": 11.421}, "sites": [["Sr", "8l", 0, 0.3034, 0.2448], ["Sr", "8m", 0.1915, 0, 0.1689], ["Sr", "8n", 0.2706, 0.3227, 0], ["Zn", "4g", 0, 0.1536, 0], ["Zn", "4i", 0, 0, 0.3927], ["Bi", "2b", 0, 0.5, 0.5], ["Bi", "2d", 0.5, 0, 0.5]], "relaxed_in": "r²SCAN", "starting_structure": "a calculated one from the Alexandria database"}, "values": {"sites": {"Sr1": {"Vzz_1e21_V_per_m2": 2.85, "asymmetry": 0.95, "isotope": "87Sr", "quadrupole_coupling_size_MHz": 21.0, "highest_NQR_line_MHz": 3.22}, "Sr2": {"Vzz_1e21_V_per_m2": -2.74, "asymmetry": 0.67, "isotope": "87Sr", "quadrupole_coupling_size_MHz": 20.2, "highest_NQR_line_MHz": 3.24}, "Sr3": {"Vzz_1e21_V_per_m2": -6.62, "asymmetry": 0.14, "isotope": "87Sr", "quadrupole_coupling_size_MHz": 48.8, "highest_NQR_line_MHz": 8.12}, "Zn1": {"Vzz_1e21_V_per_m2": -3.8, "asymmetry": 0.33, "isotope": "67Zn", "quadrupole_coupling_size_MHz": 11.2, "highest_NQR_line_MHz": 3.3}, "Zn2": {"Vzz_1e21_V_per_m2": -0.9, "asymmetry": 0.18, "isotope": "67Zn", "quadrupole_coupling_size_MHz": 2.64, "highest_NQR_line_MHz": 0.787}, "Bi1": {"Vzz_1e21_V_per_m2": -13.5, "asymmetry": 0.66, "Vzz_axis": "along c", "isotope": "209Bi", "quadrupole_coupling_size_MHz": 138, "highest_NQR_line_MHz": 22.2}, "Bi2": {"Vzz_1e21_V_per_m2": 12.8, "asymmetry": 0.41, "Vzz_axis": "along c", "isotope": "209Bi", "quadrupole_coupling_size_MHz": 130, "highest_NQR_line_MHz": 21.4}}}, "ground_state": {"method": "r²SCAN", "program": "dft", "energy_above_hull_meV_per_atom": null, "magnetic_order": "ferrimagnetic", "kind_of_order_is_decided_in_this_method": false}, "notes_on_the_results": {"notes": ["The gradients are for atoms at rest. Vzz is the tensor's principal value of largest size. A coupling is the size of eQVzz/h, for the isotope's tabulated quadrupole moment Q (Stone, IAEA, INDC(NDS)-0833, 2021, and for Bi arXiv:2503.19488). A site's number counts its element's sites in the structure's order.", "At Sr1, Sr2, Sr3, Zn1 and Zn2, a coarser mesh of k-points may change the gradient by up to a quarter, or by 0.04 × 10²¹ V/m² where it is small.", "Where the asymmetry is near 1, Vzz's sign and axis say little.", "The remaining notes are on the crystal's structure and ground state.", "The magnetic order is undecided, since the lowest states are too close to rank with confidence. DFT often gives a metal weak moments that the real one lacks, so this one's may not be real.", "We don't give the energy above the hull, which is in doubt."]}, "run_times": {"this_property": ["r²SCAN single point with electric field gradients (18 atoms, 256 k-points, spin-polarised): 6.8 min on 16 vCPUs (Intel Xeon).", "r²SCAN single point with electric field gradients on a coarser k-mesh as a check (18 atoms, 5×5×5 k-mesh, spin-polarised): 3.4 min on 16 vCPUs (Intel Xeon).", "Together these used 2.7 vCPU-hours."]}}